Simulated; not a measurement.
{"formula": "MgGaTe3", "space_group": "P2_1/m", "property": "plasma frequency and Fermi velocity", "method": {"name": "r²SCAN+rVV10", "program": "The DFT code and BoltzTraP2 26.3.1", "known_error": "In our tests on 28 metals, its plasma frequencies missed the measured ones by 13% in the median and were mostly too high, most of all in the magnets Fe and FeSn, at 1.7 and 2.6 times the measured."}, "notes": ["BoltzTraP2 interpolated the bands from 1360 irreducible k-points. The sums over the Fermi surface are at 300 K, without spin–orbit coupling. The plasma frequency is Drude's, unscreened. All electrons are taken to have one mean free path λ, which isn't calculated. Correlations that make electrons heavier are left out."], "values": {"plasma_frequency_eV": 3.91, "rms_fermi_velocity_1e5_m_per_s": 10.5, "resistivity_times_mean_free_path_1e-16_ohm_m2": 38.3, "lowest_plasma_frequency_eV": 0.37, "highest_plasma_frequency_eV": 6.47, "resistivity_times_mean_free_path_along_best_axis_1e-16_ohm_m2": 15.8, "resistivity_times_mean_free_path_along_worst_axis_1e-16_ohm_m2": null}, "structure": {"cell": {"a": 6.73, "b": 4.335, "c": 10.981, "beta": 99.09}, "sites": [["Mg", "2e", 0.1511, 0.25, 0.0958], ["Ga", "2e", 0.4664, 0.25, 0.6155], ["Te", "2e", 0.0776, 0.25, 0.8336], ["Te", "2e", 0.5627, 0.25, 0.8529], ["Te", "2e", 0.7501, 0.25, 0.4701]], "relaxed_in": "r²SCAN+rVV10", "starting_structure": "a calculated one from the Alexandria database"}, "ground_state": {"method": "r²SCAN+rVV10", "program": "dft", "energy_above_hull_meV_per_atom": 106, "magnetic_order": "none"}, "notes_on_the_results": {"notes": ["The plasma frequency is 6.47 eV along a, 1.99 along b and 0.37 normal to the ab plane, with a root mean square of 3.91. On their own k-mesh, these sums have 0.17 states per eV and atom at the Fermi level.", "The resistivity times λ is 15.8 × 10⁻¹⁶ Ω m² along a, 69.6 along b and 1100 normal to the ab plane, with a harmonic mean of 38.3. A product of over 999 isn't given as a value, since it is only rough, and the k-mesh's noise can make it far too low."]}, "run_times": {"this_property": ["r²SCAN+rVV10 single point with band energies, 7 runs (10 atoms, 150 k-points): from 13 s (bands at 75 k-points) to 48 s (bands at 1,360 k-points) on 16 vCPUs (AMD EPYC), summing to 2.8 min.", "BoltzTraP2, band interpolation and Boltzmann transport, 4 runs (10 atoms, 3 bands): from 5 s (75 irreducible k-points) to 11 s (1,360 irreducible k-points) on 4 vCPUs (AMD EPYC), summing to 27 s.", "Together these used 47 vCPU-minutes."]}}